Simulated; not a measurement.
{"formula": "K2ZnZr2F12·6H2O", "space_group": "P2_1/c", "property": "electric field gradients and quadrupole couplings", "method": {"name": "r²SCAN", "program": "dft", "known_error": "In our tests on 74 crystals, 83 quadrupole couplings of various elements lay typically 10% from the measured ones, and within 25% four times in five, though small ones can be far off."}, "notes": ["The gradients are for atoms at rest. Vzz is the tensor's principal value of largest size. A coupling is the size of eQVzz/h, for the isotope's tabulated quadrupole moment Q (Stone, IAEA, INDC(NDS)-0833, 2021). A site's number counts its element's sites in the structure's order.", "Our tests had no ²H. Where water or a CH₃, NH₃ or NH₄ group turns, a measured coupling is an average, and can be far smaller.", "The remaining notes are on the crystal's structure and ground state.", "The gap in r²SCAN is typically 20 to 30% too narrow, by our tests."], "caution": "Some of these results are doubtful; see the notes after them.", "structure": {"cell": {"a": 6.57, "b": 9.984, "c": 12.905, "beta": 113.98}, "sites": [["K", "4e", 0.384, 0.2196, 0.416], ["Zn", "2a", 0, 0, 0], ["Zr", "4e", 0.1879, 0.0149, 0.648], ["O", "4e", 0.0888, 0.6178, 0.6471], ["O", "4e", 0.1847, 0.6282, 0.4389], ["O", "4e", 0.2853, 0.1172, 0.0715], ["H", "4e", 0.0823, 0.6949, 0.3893], ["H", "4e", 0.1179, 0.5706, 0.7178], ["H", "4e", 0.1943, 0.6921, 0.6637], ["H", "4e", 0.2383, 0.5751, 0.3914], ["H", "4e", 0.269, 0.1832, 0.1236], ["H", "4e", 0.4163, 0.0634, 0.1169], ["F", "4e", 0.0349, 0.6161, 0.005], ["F", "4e", 0.0784, 0.033, 0.319], ["F", "4e", 0.1588, 0.2124, 0.6902], ["F", "4e", 0.3496, 0.6641, 0.1943], ["F", "4e", 0.3585, 0.0275, 0.824], ["F", "4e", 0.4266, 0.0698, 0.6002]], "relaxed_in": "r²SCAN", "starting_structure": "a measured one from the Crystallography Open Database"}, "values": {"sites": {"K": {"Vzz_1e21_V_per_m2": 1.18, "asymmetry": 0.59, "isotope": "39K", "quadrupole_coupling_size_MHz": 1.73, "highest_NQR_line_MHz": 0.911}, "Zn": {"Vzz_1e21_V_per_m2": -1.76, "asymmetry": 0.98, "isotope": "67Zn", "quadrupole_coupling_size_MHz": 5.2, "highest_NQR_line_MHz": 1.38}, "Zr": {"Vzz_1e21_V_per_m2": 5.9, "asymmetry": 0.86, "isotope": "91Zr", "quadrupole_coupling_size_MHz": 25.1, "highest_NQR_line_MHz": 6.8}, "O1": {"Vzz_1e21_V_per_m2": -14.1, "asymmetry": 0.68, "isotope": "17O", "quadrupole_coupling_size_MHz": 8.72, "highest_NQR_line_MHz": 2.43}, "O2": {"Vzz_1e21_V_per_m2": -12.2, "asymmetry": 0.85, "isotope": "17O", "quadrupole_coupling_size_MHz": 7.58, "highest_NQR_line_MHz": 2.05}, "O3": {"Vzz_1e21_V_per_m2": -12.0, "asymmetry": 0.81, "isotope": "17O", "quadrupole_coupling_size_MHz": 7.41, "highest_NQR_line_MHz": 2.02}, "H1": {"Vzz_1e21_V_per_m2": 3.53, "asymmetry": 0.1, "isotope": "2H", "quadrupole_coupling_size_MHz": 0.244, "highest_NQR_line_MHz": 0.189}, "H2": {"Vzz_1e21_V_per_m2": 3.66, "asymmetry": 0.12, "isotope": "2H", "quadrupole_coupling_size_MHz": 0.253, "highest_NQR_line_MHz": 0.197}, "H3": {"Vzz_1e21_V_per_m2": 3.5, "asymmetry": 0.12, "isotope": "2H", "quadrupole_coupling_size_MHz": 0.242, "highest_NQR_line_MHz": 0.189}, "H4": {"Vzz_1e21_V_per_m2": 3.5, "asymmetry": 0.1, "isotope": "2H", "quadrupole_coupling_size_MHz": 0.242, "highest_NQR_line_MHz": 0.188}, "H5": {"Vzz_1e21_V_per_m2": 3.46, "asymmetry": 0.1, "isotope": "2H", "quadrupole_coupling_size_MHz": 0.239, "highest_NQR_line_MHz": 0.185}, "H6": {"Vzz_1e21_V_per_m2": 3.33, "asymmetry": 0.1, "isotope": "2H", "quadrupole_coupling_size_MHz": 0.23, "highest_NQR_line_MHz": 0.178}, "F1": {"Vzz_1e21_V_per_m2": 4.76, "asymmetry": 0.15}, "F2": {"Vzz_1e21_V_per_m2": 2.28, "asymmetry": 0.64}, "F3": {"Vzz_1e21_V_per_m2": -4.2, "asymmetry": 0.98}, "F4": {"Vzz_1e21_V_per_m2": 4.63, "asymmetry": 0.92}, "F5": {"Vzz_1e21_V_per_m2": -4.28, "asymmetry": 0.97}, "F6": {"Vzz_1e21_V_per_m2": 1.57, "asymmetry": 0.76}}}, "ground_state": {"method": "r²SCAN", "program": "dft", "energy_above_hull_meV_per_atom": 0, "magnetic_order": "none"}, "notes_on_the_results": {"notes": ["Where the asymmetry is near 1, Vzz's sign and axis say little."]}, "run_times": {"this_property": ["r²SCAN single point with electric field gradients (70 atoms, 60 k-points): 25 s on 16 vCPUs (AMD EPYC)."]}}